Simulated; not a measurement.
{"material": "amorphous Ga₀.₆Ca₀.₄O₁.₁₁N₀.₁₂ on GaN", "family": "amorphous insulators on GaN and silicon carbide", "design": {"channel": "GaN", "host": "Ga", "guest": "Ca", "share": 0.4, "nitrogen": 0.1}, "what": "one periodic stack of amorphous Ga₀.₆Ca₀.₄O₁.₁₁N₀.₁₂ and GaN(0001), with two interfaces", "formula": "Ca23Ga154H18N128O71", "method": "Quenched from the melt with the learned potential PET-MAD, and partly relaxed in r²SCAN with the channel's inner planes held. The barriers use this stack's line-up, HSE06 edges for the channel, and dielectric-dependent PBE0 edges for the vibrating glass. The channel is two mirrored halves, whose backs are capped with hydrogen and face each other across a gap.", "check_against_measurements": {"summary": "Barriers for holes were compared with 18 photoemission values from three groups, mostly of simple oxides on GaN. A change of insulator within one group's values was 0.63 eV off, against 1.03 eV for predicting no change, but among the metal oxides alone it was hardly better than predicting no change. Barriers for electrons failed the same check (1.6 eV off, no better than no change), and oxynitrides, the interface's own dipole and the other properties are unchecked.", "properties": {"barrier for holes": {"bar": "missed, with an error in a change of 0.63 eV, where 0.5 was allowed and predicting no change gives 1.03", "least_change_taken_as_resolved": "0.65 eV"}}, "failed": {"barrier for electrons": "an error in a change of 1.63 eV, against a bar of 0.50 and 1.60 for predicting no change"}}, "known_limit": "Against 12 measured cases on GaN and SiC, ten of this method's conduction edges were within about 0.8 eV, as often high as low. MgO's was about 3 eV too low, and that of an oxide of Al and Ti 1.5 eV too high. So a change in the barrier for electrons between insulators was no better than predicting none.", "caveats": ["By our own rule, a cell is partly crystallised if its cations' strongest Bragg peak is over half a perfect crystal's. Glassy ones have 0.15 to 0.4 of it, and some lie between.", "The hybrid's gaps of these glasses can miss those of real films by about 2 eV either way. Silica's is 9.9 eV against a measured 8.9 (Afanas'ev and Stesmans, 2000), and MgO's barriers on GaN are 2.3 eV for holes and 0.1 for electrons, against a measured 1.2 and 2.8 (Supardan and colleagues, 2019)."], "against_photoemission": "This very pair wasn't compared. In the check's Ga₂O₃ on GaN, the insulator's conduction edge over the channel's valence edge is 0.38 eV below one group's measured value, and the barrier for holes is within 0.1 eV of one group's measured value. Nitrogen moves the valence edge, and this design may miss by another amount.", "quench_ps": 13.8, "partly_crystallised": false, "strongest_bragg_peak_of_the_cations": 0.176, "barriers_ev": {"electrons": 0.495, "holes": 0.861}, "r2scan_gap_at_one_k_point_ev": 1.608, "largest_force_left_ev_angstrom": 0.033, "structure_from_learned_potential": {"lattice_angstrom": [[9.567, 5.524, 0.0], [-9.567, 5.524, 0.0], [0.0, 0.0, 47.663]], "sites_fractional": [["Ga", 0.9978, 0.4949, 0.5882], ["Ga", 0.1653, 0.825, 0.5897], ["Ga", 0.0056, 0.0039, 0.5882], ["Ga", 0.167, 0.3288, 0.5861], ["Ga", 0.3339, 0.658, 0.5897], ["Ga", 0.3341, 0.1639, 0.5906], ["Ga", 0.5043, 0.4979, 0.5891], ["Ga", 0.6665, 0.8317, 0.5855], ["Ga", 0.4975, 0.995, 0.5891], ["Ga", 0.6651, 0.3285, 0.5896], ["Ga", 0.8343, 0.6725, 0.5894], ["Ga", 0.8333, 0.1624, 0.5885], ["N", 0.1669, 0.6603, 0.5754], ["N", 0.331, 0.9956, 0.5765], ["N", 0.1713, 0.1644, 0.5745], ["N", 0.3362, 0.4957, 0.5747], ["N", 0.4957, 0.8288, 0.5752], ["N", 0.5003, 0.3283, 0.576], ["N", 0.667, 0.6635, 0.5744], ["N", 0.8373, 0.0002, 0.5742], ["N", 0.6651, 0.1627, 0.5756], ["N", 0.8312, 0.5001, 0.5769], ["N", 0.0036, 0.834, 0.5758], ["N", 0.9992, 0.33, 0.5748], ["Ga", 0.1671, 0.6661, 0.5345], ["Ga", 0.3328, 0.9996, 0.5349], ["Ga", 0.1677, 0.166, 0.5339], ["Ga", 0.3344, 0.5002, 0.5341], ["Ga", 0.4986, 0.8327, 0.5342], ["Ga", 0.4996, 0.3324, 0.5348], ["Ga", 0.6666, 0.6654, 0.5338], ["Ga", 0.8345, 0.0008, 0.5337], ["Ga", 0.6663, 0.1661, 0.5345], ["Ga", 0.8327, 0.5002, 0.5349], ["Ga", 0.0007, 0.8334, 0.5346], ["Ga", 0.9997, 0.333, 0.5339], ["N", 0.0, 0.5, 0.5207], ["N", 0.1667, 0.8333, 0.5207], ["N", 0.0, 0.0, 0.5207], ["N", 0.1667, 0.3333, 0.5207], ["N", 0.3333, 0.6667, 0.5207], ["N", 0.3333, 0.1667, 0.5207], ["N", 0.5, 0.5, 0.5207], ["N", 0.6667, 0.8333, 0.5207], ["N", 0.5, 0.0, 0.5207], ["N", 0.6667, 0.3333, 0.5207], ["N", 0.8333, 0.6667, 0.5207], ["N", 0.8333, 0.1667, 0.5207], ["Ga", 0.0, 0.5, 0.4797], ["Ga", 0.1667, 0.8333, 0.4797], ["Ga", 0.0, 0.0, 0.4797], ["Ga", 0.1667, 0.3333, 0.4797], ["Ga", 0.3333, 0.6667, 0.4797], ["Ga", 0.3333, 0.1667, 0.4797], ["Ga", 0.5, 0.5, 0.4797], ["Ga", 0.6667, 0.8333, 0.4797], ["Ga", 0.5, 0.0, 0.4797], ["Ga", 0.6667, 0.3333, 0.4797], ["Ga", 0.8333, 0.6667, 0.4797], ["Ga", 0.8333, 0.1667, 0.4797], ["N", 0.1667, 0.6667, 0.4663], ["N", 0.3333, 1.0, 0.4663], ["N", 0.1667, 0.1667, 0.4663], ["N", 0.3333, 0.5, 0.4663], ["N", 0.5, 0.8333, 0.4663], ["N", 0.5, 0.3333, 0.4663], ["N", 0.6667, 0.6667, 0.4663], ["N", 0.8333, 1.0, 0.4663], ["N", 0.6667, 0.1667, 0.4663], ["N", 0.8333, 0.5, 0.4663], ["N", 0.0, 0.8333, 0.4663], ["N", 1.0, 0.3333, 0.4663], ["Ga", 0.1667, 0.6667, 0.4252], ["Ga", 0.3333, 1.0, 0.4252], ["Ga", 0.1667, 0.1667, 0.4252], ["Ga", 0.3333, 0.5, 0.4252], ["Ga", 0.5, 0.8333, 0.4252], ["Ga", 0.5, 0.3333, 0.4252], ["Ga", 0.6667, 0.6667, 0.4252], ["Ga", 0.8333, 1.0, 0.4252], ["Ga", 0.6667, 0.1667, 0.4252], ["Ga", 0.8333, 0.5, 0.4252], ["Ga", 0.0, 0.8333, 0.4252], ["Ga", 1.0, 0.3333, 0.4252], ["N", 0.0, 0.5, 0.4118], ["N", 0.1667, 0.8333, 0.4118], ["N", 0.0, 0.0, 0.4118], ["N", 0.1667, 0.3333, 0.4118], ["N", 0.3333, 0.6667, 0.4118], ["N", 0.3333, 0.1667, 0.4118], ["N", 0.5, 0.5, 0.4118], ["N", 0.6667, 0.8333, 0.4118], ["N", 0.5, 0.0, 0.4118], ["N", 0.6667, 0.3333, 0.4118], ["N", 0.8333, 0.6667, 0.4118], ["N", 0.8333, 0.1667, 0.4118], ["Ga", 0.0, 0.5, 0.3707], ["Ga", 0.1667, 0.8333, 0.3707], ["Ga", 0.0, 0.0, 0.3707], ["Ga", 0.1667, 0.3333, 0.3707], ["Ga", 0.3333, 0.6667, 0.3707], ["Ga", 0.3333, 0.1667, 0.3707], ["Ga", 0.5, 0.5, 0.3707], ["Ga", 0.6667, 0.8333, 0.3707], ["Ga", 0.5, 0.0, 0.3707], ["Ga", 0.6667, 0.3333, 0.3707], ["Ga", 0.8333, 0.6667, 0.3707], ["Ga", 0.8333, 0.1667, 0.3707], ["N", 0.1667, 0.6667, 0.3573], ["N", 0.3333, 1.0, 0.3573], ["N", 0.1667, 0.1667, 0.3573], ["N", 0.3333, 0.5, 0.3573], ["N", 0.5, 0.8333, 0.3573], ["N", 0.5, 0.3333, 0.3573], ["N", 0.6667, 0.6667, 0.3573], ["N", 0.8333, 1.0, 0.3573], ["N", 0.6667, 0.1667, 0.3573], ["N", 0.8333, 0.5, 0.3573], ["N", 0.0, 0.8333, 0.3573], ["N", 1.0, 0.3333, 0.3573], ["H", 0.3333, 1.0, 0.3359], ["H", 0.1667, 0.1667, 0.3359], ["H", 0.3333, 0.5, 0.3359], ["H", 0.5, 0.8333, 0.3359], ["H", 0.6667, 0.6667, 0.3359], ["H", 0.6667, 0.1667, 0.3359], ["H", 0.8333, 0.5, 0.3359], ["H", 0.0, 0.8333, 0.3359], ["H", 1.0, 0.3333, 0.3359], ["Ga", 0.0021, 0.5007, 0.0002], ["Ga", 0.1679, 0.831, 0.0019], ["Ga", 0.005, 0.9993, 0.9996], ["Ga", 0.1705, 0.3346, 0.0005], ["Ga", 0.3316, 0.6629, 0.0014], ["Ga", 0.3345, 0.1684, 0.0021], ["Ga", 0.4996, 0.5016, 0.0005], ["Ga", 0.6657, 0.8382, 0.9998], ["Ga", 0.4966, 0.9964, 0.0013], ["Ga", 0.6644, 0.3411, 0.9973], ["Ga", 0.8412, 0.6676, 0.0004], ["Ga", 0.8405, 0.1726, 0.9996], ["N", 0.1653, 0.6649, 0.0145], ["N", 0.3325, 0.0006, 0.0142], ["N", 0.1665, 0.1676, 0.0141], ["N", 0.3338, 0.4978, 0.0147], ["N", 0.4998, 0.8326, 0.0148], ["N", 0.5011, 0.3354, 0.0139], ["N", 0.6712, 0.6703, 0.0119], ["N", 0.8372, 0.0029, 0.0123], ["N", 0.6683, 0.1709, 0.0111], ["N", 0.8337, 0.4974, 0.0132], ["N", 0.0024, 0.8342, 0.0145], ["N", 0.005, 0.3367, 0.0134], ["Ga", 0.1664, 0.6663, 0.055], ["Ga", 0.3332, 0.9999, 0.055], ["Ga", 0.1662, 0.1668, 0.0547], ["Ga", 0.3334, 0.4995, 0.0549], ["Ga", 0.5002, 0.8331, 0.055], ["Ga", 0.501, 0.3339, 0.0546], ["Ga", 0.6674, 0.6674, 0.0538], ["Ga", 0.834, 0.0003, 0.0539], ["Ga", 0.6672, 0.1681, 0.0534], ["Ga", 0.8331, 0.4991, 0.0542], ["Ga", 0.0001, 0.8336, 0.0549], ["Ga", 0.001, 0.3341, 0.0545], ["N", 0.0, 0.5, 0.0679], ["N", 0.1667, 0.8333, 0.0679], ["N", 0.0, 0.0, 0.0679], ["N", 0.1667, 0.3333, 0.0679], ["N", 0.3333, 0.6667, 0.0679], ["N", 0.3333, 0.1667, 0.0679], ["N", 0.5, 0.5, 0.0679], ["N", 0.6667, 0.8333, 0.0679], ["N", 0.5, 0.0, 0.0679], ["N", 0.6667, 0.3333, 0.0679], ["N", 0.8333, 0.6667, 0.0679], ["N", 0.8333, 0.1667, 0.0679], ["Ga", 0.0, 0.5, 0.109], ["Ga", 0.1667, 0.8333, 0.109], ["Ga", 0.0, 0.0, 0.109], ["Ga", 0.1667, 0.3333, 0.109], ["Ga", 0.3333, 0.6667, 0.109], ["Ga", 0.3333, 0.1667, 0.109], ["Ga", 0.5, 0.5, 0.109], ["Ga", 0.6667, 0.8333, 0.109], ["Ga", 0.5, 0.0, 0.109], ["Ga", 0.6667, 0.3333, 0.109], ["Ga", 0.8333, 0.6667, 0.109], ["Ga", 0.8333, 0.1667, 0.109], ["N", 0.1667, 0.6667, 0.1224], ["N", 0.3333, 1.0, 0.1224], ["N", 0.1667, 0.1667, 0.1224], ["N", 0.3333, 0.5, 0.1224], ["N", 0.5, 0.8333, 0.1224], ["N", 0.5, 0.3333, 0.1224], ["N", 0.6667, 0.6667, 0.1224], ["N", 0.8333, 1.0, 0.1224], ["N", 0.6667, 0.1667, 0.1224], ["N", 0.8333, 0.5, 0.1224], ["N", 0.0, 0.8333, 0.1224], ["N", 1.0, 0.3333, 0.1224], ["Ga", 0.1667, 0.6667, 0.1635], ["Ga", 0.3333, 1.0, 0.1635], ["Ga", 0.1667, 0.1667, 0.1635], ["Ga", 0.3333, 0.5, 0.1635], ["Ga", 0.5, 0.8333, 0.1635], ["Ga", 0.5, 0.3333, 0.1635], ["Ga", 0.6667, 0.6667, 0.1635], ["Ga", 0.8333, 1.0, 0.1635], ["Ga", 0.6667, 0.1667, 0.1635], ["Ga", 0.8333, 0.5, 0.1635], ["Ga", 0.0, 0.8333, 0.1635], ["Ga", 1.0, 0.3333, 0.1635], ["N", 0.0, 0.5, 0.1769], ["N", 0.1667, 0.8333, 0.1769], ["N", 0.0, 0.0, 0.1769], ["N", 0.1667, 0.3333, 0.1769], ["N", 0.3333, 0.6667, 0.1769], ["N", 0.3333, 0.1667, 0.1769], ["N", 0.5, 0.5, 0.1769], ["N", 0.6667, 0.8333, 0.1769], ["N", 0.5, 0.0, 0.1769], ["N", 0.6667, 0.3333, 0.1769], ["N", 0.8333, 0.6667, 0.1769], ["N", 0.8333, 0.1667, 0.1769], ["Ga", 0.0, 0.5, 0.218], ["Ga", 0.1667, 0.8333, 0.218], ["Ga", 0.0, 0.0, 0.218], ["Ga", 0.1667, 0.3333, 0.218], ["Ga", 0.3333, 0.6667, 0.218], ["Ga", 0.3333, 0.1667, 0.218], ["Ga", 0.5, 0.5, 0.218], ["Ga", 0.6667, 0.8333, 0.218], ["Ga", 0.5, 0.0, 0.218], ["Ga", 0.6667, 0.3333, 0.218], ["Ga", 0.8333, 0.6667, 0.218], ["Ga", 0.8333, 0.1667, 0.218], ["N", 0.1667, 0.6667, 0.2314], ["N", 0.3333, 1.0, 0.2314], ["N", 0.1667, 0.1667, 0.2314], ["N", 0.3333, 0.5, 0.2314], ["N", 0.5, 0.8333, 0.2314], ["N", 0.5, 0.3333, 0.2314], ["N", 0.6667, 0.6667, 0.2314], ["N", 0.8333, 1.0, 0.2314], ["N", 0.6667, 0.1667, 0.2314], ["N", 0.8333, 0.5, 0.2314], ["N", 0.0, 0.8333, 0.2314], ["N", 1.0, 0.3333, 0.2314], ["H", 0.3333, 1.0, 0.2528], ["H", 0.1667, 0.1667, 0.2528], ["H", 0.3333, 0.5, 0.2528], ["H", 0.5, 0.8333, 0.2528], ["H", 0.6667, 0.6667, 0.2528], ["H", 0.6667, 0.1667, 0.2528], ["H", 0.8333, 0.5, 0.2528], ["H", 0.0, 0.8333, 0.2528], ["H", 1.0, 0.3333, 0.2528], ["O", 0.534, 0.0965, 0.814], ["Ca", 0.487, 0.9339, 0.7243], ["N", 0.6623, 0.1122, 0.6809], ["Ca", 0.0302, 0.894, 0.8873], ["O", 0.0282, 0.6862, 0.9069], ["O", 0.0358, 0.7978, 0.7451], ["O", 0.905, 0.3756, 0.722], ["Ca", 0.7282, 0.5697, 0.8116], ["Ga", 0.5804, 0.777, 0.8321], ["Ca", 0.8966, 0.0408, 0.9321], ["O", 0.4946, 0.2927, 0.7817], ["Ga", 0.0308, 0.3594, 0.9434], ["O", 0.9471, 0.0909, 0.8589], ["Ca", 0.9863, 0.618, 0.7134], ["O", 0.1717, 0.1917, 0.7985], ["Ga", 0.3391, 0.3377, 0.9461], ["Ca", 0.9577, 0.9191, 0.7069], ["Ga", 0.3103, 0.1536, 0.8951], ["Ga", 0.0979, 0.7819, 0.8236], ["N", 0.2287, 0.7888, 0.7968], ["O", 0.7525, 0.2039, 0.8567], ["Ca", 0.661, 0.4839, 0.7348], ["N", 0.4176, 0.3281, 0.9118], ["O", 0.1464, 0.0321, 0.6764], ["Ca", 0.8649, 0.5335, 0.8759], ["Ca", 0.6332, 0.7256, 0.7085], ["Ga", 0.143, 0.321, 0.8183], ["O", 0.4914, 0.5325, 0.7299], ["Ga", 0.4325, 0.9108, 0.7967], ["O", 0.3311, 0.654, 0.964], ["Ga", 0.7209, 0.2649, 0.707], ["O", 0.969, 0.2081, 0.7553], ["O", 0.7289, 0.9473, 0.819], ["O", 0.0076, 0.0197, 0.6276], ["Ca", 0.9388, 0.9311, 0.8248], ["O", 0.1752, 0.3354, 0.96], ["Ga", 0.4683, 0.812, 0.9497], ["O", 0.5448, 0.6019, 0.8235], ["O", 0.8703, 0.2025, 0.9608], ["O", 0.6157, 0.7931, 0.8707], ["O", 0.5022, 0.0011, 0.6288], ["Ga", 0.3369, 0.4741, 0.6421], ["Ga", 0.8388, 0.8656, 0.639], ["Ca", 0.9888, 0.411, 0.7734], ["Ga", 0.0716, 0.1244, 0.7654], ["Ga", 0.4601, 0.1856, 0.7491], ["Ga", 0.7328, 0.728, 0.8828], ["Ca", 0.5026, 0.3336, 0.6612], ["O", 0.8589, 0.6569, 0.9621], ["Ga", 0.2027, 0.8213, 0.7581], ["O", 0.4201, 0.7864, 0.8294], ["O", 0.3575, 0.004, 0.7647], ["O", 0.8335, 0.8418, 0.9111], ["O", 0.4916, 0.4904, 0.962], ["O", 0.7808, 0.8851, 0.6742], ["Ca", 0.6895, 0.679, 0.9433], ["O", 0.5008, 0.4888, 0.6277], ["O", 0.114, 0.651, 0.8474], ["O", 0.8444, 0.7208, 0.8556], ["O", 0.6788, 0.8432, 0.6231], ["O", 0.6518, 0.8471, 0.9608], ["Ga", 0.1669, 0.6377, 0.6418], ["Ga", 0.187, 0.9946, 0.9482], ["Ca", 0.7511, 0.0103, 0.7689], ["O", 0.1289, 0.128, 0.9012], ["Ga", 0.5591, 0.1675, 0.8541], ["O", 0.5151, 0.8494, 0.7715], ["O", 0.4812, 0.9978, 0.8729], ["O", 0.9655, 0.174, 0.6905], ["O", 0.0155, 0.5057, 0.9601], ["O", 0.1196, 0.5873, 0.6791], ["O", 0.9422, 0.7425, 0.8033], ["O", 0.1308, 0.0836, 0.7338], ["O", 0.9213, 0.9529, 0.7766], ["O", 0.819, 0.6842, 0.7104], ["Ca", 0.6545, 0.1564, 0.9443], ["O", 0.2214, 0.3467, 0.8537], ["O", 0.4801, 0.9756, 0.9631], ["Ga", 0.2379, 0.6478, 0.8199], ["O", 0.7056, 0.6555, 0.769], ["O", 0.2168, 0.4954, 0.8008], ["N", 0.0011, 0.3149, 0.9048], ["O", 0.1602, 0.8249, 0.9626], ["O", 0.1682, 0.3145, 0.625], ["Ca", 0.4653, 0.603, 0.7733], ["Ga", 0.6669, 0.1565, 0.6424], ["Ga", 0.3385, 0.3806, 0.7122], ["O", 0.9541, 0.2581, 0.812], ["Ga", 0.8929, 0.7766, 0.7675], ["N", 0.4162, 0.2564, 0.7168], ["O", 0.139, 0.9404, 0.8429], ["O", 0.7115, 0.3201, 0.9031], ["Ga", 0.7788, 0.0403, 0.6906], ["N", 0.2085, 0.4338, 0.725], ["Ga", 0.8319, 0.1228, 0.8359], ["Ca", 0.3141, 0.1126, 0.8136], ["O", 0.8272, 0.1728, 0.627], ["O", 0.7992, 0.4216, 0.7856], ["Ga", 0.2606, 0.0815, 0.7089], ["Ga", 0.5741, 0.9184, 0.8894], ["Ga", 0.6043, 0.3848, 0.9223], ["O", 0.0265, 0.992, 0.9612], ["Ga", 0.1814, 0.1712, 0.6494], ["O", 0.7223, 0.9474, 0.7244], ["Ca", 0.2985, 0.9668, 0.6562], ["Ga", 0.0117, 0.664, 0.9448], ["Ga", 0.6393, 0.2872, 0.8005], ["O", 0.1669, 0.7949, 0.6284], ["O", 0.9956, 0.4935, 0.6277], ["O", 0.3253, 0.1563, 0.63], ["Ga", 0.0244, 0.2976, 0.7203], ["O", 0.6633, 0.317, 0.6295], ["O", 0.1949, 0.6764, 0.7377], ["O", 0.621, 0.1779, 0.7399], ["O", 0.4328, 0.7388, 0.6957], ["O", 0.434, 0.7944, 0.9121], ["Ca", 0.0089, 0.3217, 0.6536], ["O", 0.3054, 0.9441, 0.7042], ["O", 0.674, 0.5525, 0.8996], ["Ga", 0.2569, 0.6069, 0.7082], ["O", 0.6493, 0.3446, 0.9583], ["N", 0.2985, 0.349, 0.672], ["O", 0.2446, 0.9798, 0.9122], ["Ca", 0.4647, 0.4236, 0.861], ["O", 0.7185, 0.0563, 0.9094], ["O", 0.7107, 0.4084, 0.6894], ["O", 0.3952, 0.1869, 0.8598], ["O", 0.6388, 0.3595, 0.8377], ["O", 0.3197, 0.1677, 0.963], ["Ca", 0.2625, 0.8034, 0.8879], ["Ga", 0.8155, 0.2343, 0.8933], ["Ca", 0.5186, 0.8241, 0.6518], ["O", 0.841, 0.7045, 0.6283], ["Ga", 0.0849, 0.2405, 0.8803], ["Ca", 0.83, 0.5257, 0.6505], ["N", 0.3263, 0.6334, 0.6301]]}, "structure_after_r2scan": {"lattice_angstrom": [[9.567, 5.524, 0.0], [-9.567, 5.524, 0.0], [0.0, 0.0, 47.663]], "sites_fractional": [["Ga", 0.9958, 0.4986, 0.5886], ["Ga", 0.1648, 0.8287, 0.5893], ["Ga", 0.0054, 0.007, 0.5877], ["Ga", 0.1659, 0.3324, 0.5862], ["Ga", 0.3326, 0.6618, 0.5895], ["Ga", 0.3336, 0.1682, 0.5898], ["Ga", 0.5033, 0.5016, 0.5889], ["Ga", 0.666, 0.8349, 0.5858], ["Ga", 0.498, 0.0003, 0.5886], ["Ga", 0.6659, 0.3329, 0.5898], ["Ga", 0.8339, 0.6745, 0.5893], ["Ga", 0.8328, 0.1659, 0.5885], ["N", 0.1656, 0.6635, 0.5753], ["N", 0.3305, 0.9993, 0.5762], ["N", 0.1706, 0.1686, 0.5742], ["N", 0.3353, 0.4991, 0.5747], ["N", 0.4958, 0.8327, 0.5752], ["N", 0.5007, 0.3326, 0.5758], ["N", 0.6667, 0.6671, 0.5744], ["N", 0.8366, 0.0032, 0.5742], ["N", 0.6655, 0.1669, 0.5753], ["N", 0.8306, 0.5032, 0.5764], ["N", 0.003, 0.8368, 0.5755], ["N", 0.9983, 0.334, 0.5749], ["Ga", 0.1668, 0.6663, 0.5345], ["Ga", 0.3327, 1.0, 0.5348], ["Ga", 0.1676, 0.1666, 0.5338], ["Ga", 0.3342, 0.5006, 0.5341], ["Ga", 0.4986, 0.8331, 0.5343], ["Ga", 0.5, 0.3331, 0.5348], ["Ga", 0.6667, 0.666, 0.5339], ["Ga", 0.8343, 0.0011, 0.5338], ["Ga", 0.6665, 0.1669, 0.5345], ["Ga", 0.8326, 0.5005, 0.5349], ["Ga", 0.0005, 0.8336, 0.5345], ["Ga", 0.9995, 0.3335, 0.5341], ["N", 0.0, 0.5, 0.5207], ["N", 0.1667, 0.8333, 0.5207], ["N", 0.0, 0.0, 0.5207], ["N", 0.1667, 0.3333, 0.5207], ["N", 0.3333, 0.6667, 0.5207], ["N", 0.3333, 0.1667, 0.5207], ["N", 0.5, 0.5, 0.5207], ["N", 0.6667, 0.8333, 0.5207], ["N", 0.5, 0.0, 0.5207], ["N", 0.6667, 0.3333, 0.5207], ["N", 0.8333, 0.6667, 0.5207], ["N", 0.8333, 0.1667, 0.5207], ["Ga", 0.0, 0.5, 0.4797], ["Ga", 0.1667, 0.8333, 0.4797], ["Ga", 0.0, 0.0, 0.4797], ["Ga", 0.1667, 0.3333, 0.4797], ["Ga", 0.3333, 0.6667, 0.4797], ["Ga", 0.3333, 0.1667, 0.4797], ["Ga", 0.5, 0.5, 0.4797], ["Ga", 0.6667, 0.8333, 0.4797], ["Ga", 0.5, 0.0, 0.4797], ["Ga", 0.6667, 0.3333, 0.4797], ["Ga", 0.8333, 0.6667, 0.4797], ["Ga", 0.8333, 0.1667, 0.4797], ["N", 0.1667, 0.6667, 0.4663], ["N", 0.3333, 1.0, 0.4663], ["N", 0.1667, 0.1667, 0.4663], ["N", 0.3333, 0.5, 0.4663], ["N", 0.5, 0.8333, 0.4663], ["N", 0.5, 0.3333, 0.4663], ["N", 0.6667, 0.6667, 0.4663], ["N", 0.8333, 1.0, 0.4663], ["N", 0.6667, 0.1667, 0.4663], ["N", 0.8333, 0.5, 0.4663], ["N", 0.0, 0.8333, 0.4663], ["N", 1.0, 0.3333, 0.4663], ["Ga", 0.1667, 0.6667, 0.4252], ["Ga", 0.3333, 1.0, 0.4252], ["Ga", 0.1667, 0.1667, 0.4252], ["Ga", 0.3333, 0.5, 0.4252], ["Ga", 0.5, 0.8333, 0.4252], ["Ga", 0.5, 0.3333, 0.4252], ["Ga", 0.6667, 0.6667, 0.4252], ["Ga", 0.8333, 1.0, 0.4252], ["Ga", 0.6667, 0.1667, 0.4252], ["Ga", 0.8333, 0.5, 0.4252], ["Ga", 0.0, 0.8333, 0.4252], ["Ga", 1.0, 0.3333, 0.4252], ["N", 0.0, 0.5, 0.4118], ["N", 0.1667, 0.8333, 0.4118], ["N", 0.0, 0.0, 0.4118], ["N", 0.1667, 0.3333, 0.4118], ["N", 0.3333, 0.6667, 0.4118], ["N", 0.3333, 0.1667, 0.4118], ["N", 0.5, 0.5, 0.4118], ["N", 0.6667, 0.8333, 0.4118], ["N", 0.5, 0.0, 0.4118], ["N", 0.6667, 0.3333, 0.4118], ["N", 0.8333, 0.6667, 0.4118], ["N", 0.8333, 0.1667, 0.4118], ["Ga", 0.0, 0.5, 0.3707], ["Ga", 0.1667, 0.8333, 0.3707], ["Ga", 0.0, 0.0, 0.3707], ["Ga", 0.1667, 0.3333, 0.3707], ["Ga", 0.3333, 0.6667, 0.3707], ["Ga", 0.3333, 0.1667, 0.3707], ["Ga", 0.5, 0.5, 0.3707], ["Ga", 0.6667, 0.8333, 0.3707], ["Ga", 0.5, 0.0, 0.3707], ["Ga", 0.6667, 0.3333, 0.3707], ["Ga", 0.8333, 0.6667, 0.3707], ["Ga", 0.8333, 0.1667, 0.3707], ["N", 0.1667, 0.6667, 0.3573], ["N", 0.3333, 1.0, 0.3573], ["N", 0.1667, 0.1667, 0.3573], ["N", 0.3333, 0.5, 0.3573], ["N", 0.5, 0.8333, 0.3573], ["N", 0.5, 0.3333, 0.3573], ["N", 0.6667, 0.6667, 0.3573], ["N", 0.8333, 1.0, 0.3573], ["N", 0.6667, 0.1667, 0.3573], ["N", 0.8333, 0.5, 0.3573], ["N", 0.0, 0.8333, 0.3573], ["N", 1.0, 0.3333, 0.3573], ["H", 0.3333, 1.0, 0.3359], ["H", 0.1667, 0.1667, 0.3359], ["H", 0.3333, 0.5, 0.3359], ["H", 0.5, 0.8333, 0.3359], ["H", 0.6667, 0.6667, 0.3359], ["H", 0.6667, 0.1667, 0.3359], ["H", 0.8333, 0.5, 0.3359], ["H", 0.0, 0.8333, 0.3359], ["H", 1.0, 0.3333, 0.3359], ["Ga", 0.0008, 0.499, 1.0], ["Ga", 0.1664, 0.8291, 0.0017], ["Ga", 0.0039, 0.9981, 0.9994], ["Ga", 0.1693, 0.3333, 0.0001], ["Ga", 0.3302, 0.6615, 0.0013], ["Ga", 0.3333, 0.1668, 0.002], ["Ga", 0.4979, 0.4997, 0.0002], ["Ga", 0.6645, 0.8367, 0.9997], ["Ga", 0.4951, 0.9948, 0.0011], ["Ga", 0.6633, 0.3399, 0.9972], ["Ga", 0.8398, 0.6664, 0.0002], ["Ga", 0.8398, 0.1711, 0.9995], ["N", 0.164, 0.6634, 0.0144], ["N", 0.3313, 0.9988, 0.0141], ["N", 0.1656, 0.1667, 0.0139], ["N", 0.3326, 0.4966, 0.0145], ["N", 0.4987, 0.8314, 0.0148], ["N", 0.4999, 0.3339, 0.0138], ["N", 0.6697, 0.6685, 0.0118], ["N", 0.8363, 0.0015, 0.0122], ["N", 0.6674, 0.1695, 0.0109], ["N", 0.8328, 0.4963, 0.0131], ["N", 0.0014, 0.8329, 0.0144], ["N", 0.0043, 0.3356, 0.0133], ["Ga", 0.1662, 0.6661, 0.0549], ["Ga", 0.333, 0.9998, 0.0549], ["Ga", 0.1661, 0.1668, 0.0546], ["Ga", 0.3332, 0.4993, 0.0548], ["Ga", 0.5, 0.833, 0.0549], ["Ga", 0.5007, 0.3338, 0.0545], ["Ga", 0.6672, 0.6671, 0.0537], ["Ga", 0.834, 0.0002, 0.0538], ["Ga", 0.667, 0.1679, 0.0533], ["Ga", 0.833, 0.499, 0.0541], ["Ga", 1.0, 0.8335, 0.0548], ["Ga", 0.0011, 0.3341, 0.0544], ["N", 0.0, 0.5, 0.0679], ["N", 0.1667, 0.8333, 0.0679], ["N", 0.0, 0.0, 0.0679], ["N", 0.1667, 0.3333, 0.0679], ["N", 0.3333, 0.6667, 0.0679], ["N", 0.3333, 0.1667, 0.0679], ["N", 0.5, 0.5, 0.0679], ["N", 0.6667, 0.8333, 0.0679], ["N", 0.5, 0.0, 0.0679], ["N", 0.6667, 0.3333, 0.0679], ["N", 0.8333, 0.6667, 0.0679], ["N", 0.8333, 0.1667, 0.0679], ["Ga", 0.0, 0.5, 0.109], ["Ga", 0.1667, 0.8333, 0.109], ["Ga", 0.0, 0.0, 0.109], ["Ga", 0.1667, 0.3333, 0.109], ["Ga", 0.3333, 0.6667, 0.109], ["Ga", 0.3333, 0.1667, 0.109], ["Ga", 0.5, 0.5, 0.109], ["Ga", 0.6667, 0.8333, 0.109], ["Ga", 0.5, 0.0, 0.109], ["Ga", 0.6667, 0.3333, 0.109], ["Ga", 0.8333, 0.6667, 0.109], ["Ga", 0.8333, 0.1667, 0.109], ["N", 0.1667, 0.6667, 0.1224], ["N", 0.3333, 1.0, 0.1224], ["N", 0.1667, 0.1667, 0.1224], ["N", 0.3333, 0.5, 0.1224], ["N", 0.5, 0.8333, 0.1224], ["N", 0.5, 0.3333, 0.1224], ["N", 0.6667, 0.6667, 0.1224], ["N", 0.8333, 1.0, 0.1224], ["N", 0.6667, 0.1667, 0.1224], ["N", 0.8333, 0.5, 0.1224], ["N", 0.0, 0.8333, 0.1224], ["N", 1.0, 0.3333, 0.1224], ["Ga", 0.1667, 0.6667, 0.1635], ["Ga", 0.3333, 1.0, 0.1635], ["Ga", 0.1667, 0.1667, 0.1635], ["Ga", 0.3333, 0.5, 0.1635], ["Ga", 0.5, 0.8333, 0.1635], ["Ga", 0.5, 0.3333, 0.1635], ["Ga", 0.6667, 0.6667, 0.1635], ["Ga", 0.8333, 1.0, 0.1635], ["Ga", 0.6667, 0.1667, 0.1635], ["Ga", 0.8333, 0.5, 0.1635], ["Ga", 0.0, 0.8333, 0.1635], ["Ga", 1.0, 0.3333, 0.1635], ["N", 0.0, 0.5, 0.1769], ["N", 0.1667, 0.8333, 0.1769], ["N", 0.0, 0.0, 0.1769], ["N", 0.1667, 0.3333, 0.1769], ["N", 0.3333, 0.6667, 0.1769], ["N", 0.3333, 0.1667, 0.1769], ["N", 0.5, 0.5, 0.1769], ["N", 0.6667, 0.8333, 0.1769], ["N", 0.5, 0.0, 0.1769], ["N", 0.6667, 0.3333, 0.1769], ["N", 0.8333, 0.6667, 0.1769], ["N", 0.8333, 0.1667, 0.1769], ["Ga", 0.0, 0.5, 0.218], ["Ga", 0.1667, 0.8333, 0.218], ["Ga", 0.0, 0.0, 0.218], ["Ga", 0.1667, 0.3333, 0.218], ["Ga", 0.3333, 0.6667, 0.218], ["Ga", 0.3333, 0.1667, 0.218], ["Ga", 0.5, 0.5, 0.218], ["Ga", 0.6667, 0.8333, 0.218], ["Ga", 0.5, 0.0, 0.218], ["Ga", 0.6667, 0.3333, 0.218], ["Ga", 0.8333, 0.6667, 0.218], ["Ga", 0.8333, 0.1667, 0.218], ["N", 0.1667, 0.6667, 0.2314], ["N", 0.3333, 1.0, 0.2314], ["N", 0.1667, 0.1667, 0.2314], ["N", 0.3333, 0.5, 0.2314], ["N", 0.5, 0.8333, 0.2314], ["N", 0.5, 0.3333, 0.2314], ["N", 0.6667, 0.6667, 0.2314], ["N", 0.8333, 1.0, 0.2314], ["N", 0.6667, 0.1667, 0.2314], ["N", 0.8333, 0.5, 0.2314], ["N", 0.0, 0.8333, 0.2314], ["N", 1.0, 0.3333, 0.2314], ["H", 0.3333, 1.0, 0.2528], ["H", 0.1667, 0.1667, 0.2528], ["H", 0.3333, 0.5, 0.2528], ["H", 0.5, 0.8333, 0.2528], ["H", 0.6667, 0.6667, 0.2528], ["H", 0.6667, 0.1667, 0.2528], ["H", 0.8333, 0.5, 0.2528], ["H", 0.0, 0.8333, 0.2528], ["H", 1.0, 0.3333, 0.2528], ["O", 0.5252, 0.0911, 0.8146], ["Ca", 0.475, 0.9274, 0.7235], ["N", 0.6606, 0.1055, 0.6803], ["Ca", 0.0244, 0.8879, 0.8869], ["O", 0.0219, 0.6808, 0.9068], ["O", 0.0224, 0.7836, 0.7448], ["O", 0.8942, 0.3728, 0.7223], ["Ca", 0.7166, 0.5616, 0.8094], ["Ga", 0.5727, 0.7743, 0.8315], ["Ca", 0.8949, 0.0386, 0.9315], ["O", 0.4895, 0.2933, 0.7832], ["Ga", 0.0283, 0.3568, 0.943], ["O", 0.9396, 0.0874, 0.8588], ["Ca", 0.9924, 0.6111, 0.7141], ["O", 0.1655, 0.1894, 0.7974], ["Ga", 0.3362, 0.3328, 0.9459], ["Ca", 0.9655, 0.9024, 0.7038], ["Ga", 0.3036, 0.1473, 0.8948], ["Ga", 0.0903, 0.7784, 0.8237], ["N", 0.2192, 0.7826, 0.7966], ["O", 0.7443, 0.1992, 0.8568], ["Ca", 0.6536, 0.4795, 0.7307], ["N", 0.4133, 0.3204, 0.9117], ["O", 0.1502, 0.0453, 0.6755], ["Ca", 0.8587, 0.5296, 0.875], ["Ca", 0.6364, 0.7297, 0.7051], ["Ga", 0.1382, 0.3168, 0.8179], ["O", 0.4934, 0.5443, 0.7277], ["Ga", 0.4231, 0.9069, 0.7969], ["O", 0.3272, 0.6533, 0.9639], ["Ga", 0.7084, 0.2533, 0.7071], ["O", 0.9638, 0.2058, 0.7546], ["O", 0.7206, 0.9455, 0.8186], ["O", 0.0087, 0.0255, 0.6269], ["Ca", 0.929, 0.9266, 0.8253], ["O", 0.1728, 0.3329, 0.9596], ["Ga", 0.4666, 0.8098, 0.9496], ["O", 0.5409, 0.6025, 0.8214], ["O", 0.8692, 0.2, 0.9607], ["O", 0.6104, 0.7898, 0.87], ["O", 0.5021, 0.0119, 0.628], ["Ga", 0.3353, 0.4835, 0.6422], ["Ga", 0.8409, 0.8718, 0.6384], ["Ca", 0.9771, 0.4002, 0.7753], ["Ga", 0.0645, 0.1198, 0.7643], ["Ga", 0.4517, 0.1865, 0.7504], ["Ga", 0.726, 0.7242, 0.8825], ["Ca", 0.498, 0.3374, 0.6589], ["O", 0.8554, 0.6557, 0.9619], ["Ga", 0.1955, 0.8234, 0.7585], ["O", 0.411, 0.7814, 0.8294], ["O", 0.3417, 0.0068, 0.7662], ["O", 0.8278, 0.8384, 0.9107], ["O", 0.4877, 0.4872, 0.9618], ["O", 0.7946, 0.894, 0.6742], ["Ca", 0.6853, 0.6762, 0.9428], ["O", 0.4982, 0.4965, 0.6274], ["O", 0.1056, 0.6472, 0.8473], ["O", 0.8388, 0.7175, 0.8558], ["O", 0.6791, 0.8499, 0.6235], ["O", 0.649, 0.844, 0.9609], ["Ga", 0.1644, 0.6449, 0.6415], ["Ga", 0.1835, 0.9905, 0.948], ["Ca", 0.7435, 0.0088, 0.7682], ["O", 0.1229, 0.1227, 0.9007], ["Ga", 0.5501, 0.1607, 0.8543], ["O", 0.5075, 0.8493, 0.7714], ["O", 0.4742, 0.9921, 0.8735], ["O", 0.9671, 0.1862, 0.6901], ["O", 0.0112, 0.5023, 0.9599], ["O", 0.1197, 0.5873, 0.6787], ["O", 0.933, 0.7372, 0.8036], ["O", 0.1183, 0.0679, 0.7333], ["O", 0.9147, 0.9512, 0.7772], ["O", 0.8275, 0.6667, 0.6996], ["Ca", 0.6543, 0.1557, 0.9444], ["O", 0.2174, 0.3415, 0.8532], ["O", 0.4788, 0.9736, 0.9628], ["Ga", 0.2295, 0.6432, 0.8198], ["O", 0.7061, 0.6514, 0.7653], ["O", 0.2079, 0.4911, 0.8007], ["N", 0.9973, 0.3112, 0.9044], ["O", 0.1559, 0.821, 0.9625], ["O", 0.1654, 0.3227, 0.6251], ["Ca", 0.4602, 0.6059, 0.7711], ["Ga", 0.668, 0.1646, 0.6427], ["Ga", 0.3354, 0.3894, 0.7119], ["O", 0.9484, 0.2543, 0.8124], ["Ga", 0.8901, 0.7778, 0.7683], ["N", 0.4083, 0.2654, 0.7196], ["O", 0.1306, 0.938, 0.8424], ["O", 0.7109, 0.3199, 0.9035], ["Ga", 0.7845, 0.0434, 0.691], ["N", 0.2061, 0.4423, 0.726], ["Ga", 0.824, 0.1189, 0.8359], ["Ca", 0.3055, 0.1106, 0.8133], ["O", 0.8275, 0.1804, 0.6269], ["O", 0.7922, 0.4129, 0.787], ["Ga", 0.261, 0.0933, 0.7085], ["Ga", 0.5706, 0.915, 0.8893], ["Ga", 0.6004, 0.381, 0.9222], ["O", 0.0238, 0.9899, 0.961], ["Ga", 0.1791, 0.1811, 0.6488], ["O", 0.7161, 0.9438, 0.7239], ["Ca", 0.2999, 0.9792, 0.6547], ["Ga", 0.007, 0.66, 0.9446], ["Ga", 0.6308, 0.2812, 0.8015], ["O", 0.167, 0.8031, 0.6281], ["O", 0.9911, 0.5034, 0.6279], ["O", 0.3232, 0.1662, 0.629], ["Ga", 0.0223, 0.3039, 0.7206], ["O", 0.6643, 0.3246, 0.6295], ["O", 0.2186, 0.7078, 0.7344], ["O", 0.6076, 0.1707, 0.7401], ["O", 0.436, 0.7397, 0.6936], ["O", 0.4325, 0.7877, 0.912], ["Ca", 0.0059, 0.3328, 0.6536], ["O", 0.3138, 0.9632, 0.7018], ["O", 0.6657, 0.5489, 0.8996], ["Ga", 0.2616, 0.6122, 0.707], ["O", 0.6468, 0.3425, 0.9583], ["N", 0.298, 0.3579, 0.6719], ["O", 0.2383, 0.9734, 0.912], ["Ca", 0.4612, 0.4184, 0.8607], ["O", 0.7144, 0.0537, 0.9094], ["O", 0.6855, 0.3852, 0.6885], ["O", 0.3871, 0.1801, 0.8596], ["O", 0.6313, 0.3564, 0.8385], ["O", 0.3163, 0.1633, 0.963], ["Ca", 0.257, 0.7946, 0.8884], ["Ga", 0.8113, 0.2314, 0.8931], ["Ca", 0.5179, 0.8376, 0.6512], ["O", 0.8396, 0.709, 0.6278], ["Ga", 0.0801, 0.2363, 0.8797], ["Ca", 0.8276, 0.5434, 0.6555], ["N", 0.3244, 0.6415, 0.6298]]}, "definitions": "The barrier for holes is the channel's valence edge less the insulator's, and that for electrons is the insulator's conduction edge less the channel's. By our own rule, the glass's valence edge passes over one filled level for every 20 anions, which in oxides usually puts it 0.2 to 0.7 eV under the highest, and with nitrogen can put it further. Its conduction edge passes over up to as many empty levels that are spread over fewer than ten atoms.", "run_times": ["r²SCAN and HSE06 on the channel's crystal (4 atoms): 11 s on 16 vCPUs (Intel Xeon).", "melt, quench and vibrations of the glass with PET-MAD, 6 runs (123 atoms): 1,200 to 4,309 s each on 4 vCPUs (AMD EPYC, Intel Xeon).", "r²SCAN relaxation of the glass in the DFT code, 6 runs (123 atoms): 210 to 453 s each on 16 vCPUs (AMD EPYC, Intel Xeon).", "levels of the glass in the DFT code, once with HSE06 and twice with dielectric-dependent PBE0, 6 runs (123 atoms): 663 to 2,049 s each on 16 vCPUs (Intel Xeon).", "melt and quench of the insulator on the channel with PET-MAD, 10 runs (304 atoms): 701 to 2,039 s each on 16 vCPUs (AMD EPYC, Intel Xeon).", "r²SCAN relaxation of the stack in the DFT code, 10 runs (394 atoms): 457 to 940 s each on 16 vCPUs (Intel Xeon)."]}